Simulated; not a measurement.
{"formula": "Tl2GeBr4", "space_group": "C2/m", "property": "relaxed structure and formation energy", "method": {"name": "r²SCAN+rVV10", "program": "our DFT code"}, "notes": ["A learned potential took the relaxation's first steps, and DFT finished it. No distortion of lower symmetry was looked for, except any that an order of spins or orbitals brings, so the crystal may be unstable against one.", "The values with spin–orbit coupling rest on a further run, with no atom moved. All the others leave it out. In our tests on six compounds, our DFT code and VASP differed by 0.01 eV per atom on average in the coupling's effect on the formation energy.", "The hull is built from a list of measured and predicted phases of these elements, in the same method. Most of those were relaxed by a learned potential and then loosely by DFT, which in a few left the potential's cell as it was.", "Without spin–orbit coupling, which lowers free atoms of Tl, Pb, Bi and Po, the cohesive energy is too high.", "A label such as Br1 counts that element's sites, in the structure's order.", "The formation energy is relative to hcp Tl, diamond Ge and solid Br₂.", "Our list of phases has no other structure of this formula, so none was compared.", "Without spin–orbit coupling, the gap in r²SCAN+rVV10 of a halide of Tl or Pb is typically about 10% too narrow."], "values": {"formation_energy_eV_per_atom": -0.781, "energy_above_hull_meV_per_atom": 27, "cohesive_energy_eV_per_atom": 2.88, "band_gap_eV": 1.81, "gap_is_direct": true, "least_direct_gap_eV": 1.81, "density_g_per_cm3": 6.15, "volume_Å3_per_atom": 30.88, "magnetic_order": "none", "formation_energy_with_spin_orbit_eV_per_atom": -0.729, "band_gap_with_spin_orbit_eV": 1.71, "least_direct_gap_with_spin_orbit_eV": 1.71, "dimensions_of_bonding": 3, "is_polar": false, "nearest_neighbours_Å": {"Ge–Br": 2.78, "Tl–Br": 3.32}, "neighbours": {"Tl": "8 Br at 3.32 to 3.71 Å and 1 Tl at 3.71 Å", "Ge": "6 Br (2 at 2.78 and 4 at 2.81 Å) [GeBr₆ octahedron, angles 83 to 97°]", "Br1": "1 Ge at 2.78 Å and 5 Tl (2 at 3.34, 2 at 3.47 and 1 at 3.71 Å)", "Br2": "2 Ge at 2.81 Å (97° apart) and 3 Tl (2 at 3.32 and 1 at 3.42 Å)"}, "lowest_mixture_of_other_formulas": [{"formula": "TlGeBr3", "space_group": "P2_12_12_1", "share_of_atoms": 0.714, "formation_energy_eV_per_atom": -0.75, "structure_is_by_analogy": true}, {"formula": "TlBr", "space_group": "Pm-3m", "share_of_atoms": 0.286, "formation_energy_eV_per_atom": -0.954, "structure_is_from": "the Materials Project"}], "energy_above_that_mixture_meV_per_atom": 27}, "structure": {"cell": {"a": 12.936, "b": 4.197, "c": 8.931, "beta": 116.94}, "sites": [["Tl", "4i", 0.3485, 0, 0.331], ["Ge", "2a", 0, 0, 0], ["Br", "4i", 0.0657, 0, 0.3431], ["Br", "4i", 0.3419, 0, 0.9441]], "relaxed_in": "r²SCAN+rVV10", "before_relaxation": {"source": "a calculated one from the Alexandria database", "space_group": "C2/m", "cell": {"a": 14.007, "b": 4.228, "c": 9.066, "beta": 117.16}, "sites": [["Tl", "4i", 0.3561, 0, 0.3173], ["Ge", "2a", 0, 0, 0], ["Br", "4i", 0.0473, 0, 0.3362], ["Br", "4i", 0.3476, 0, 0.9352]]}}, "notes_on_the_results": {"notes": ["Through its 8 Br, Tl shares faces with 3 Tl and 1 Ge, edges with 6 Tl and 2 Ge, and corners with 4 Tl and 4 Ge. Through its 6 Br, Ge shares faces with 2 Tl, edges with 4 Tl and 2 Ge, and corners with 8 Tl.", "No moments survive from a start with parallel spins.", "The band gap is direct, at the zone-boundary point k = (1, 0, −0.5). Here k is in the reciprocal axes of the conventional cell."], "on_the_method": {"known_error": "On compounds with a large volume per atom in our tests, it missed measured formation enthalpies by 0.06 eV per atom and volumes by 1.7% on average. Its competing phases and elements may have used any of our builds. Put on one zero, their energies agreed within 0.13 meV per atom in nine of ten, but about one magnetic run in fifty ended in another state."}}, "run_times": {"relaxation_and_ground_state": ["The learned potential PET-MAD, first guess at the structure, which DFT may not use (7 atoms): 14 s on 4 vCPUs (AMD EPYC).", "Our DFT code, r²SCAN+rVV10 single point, 2 runs (7 atoms): 5 s (30 k-points) and 17 s (48 k-points, spin-polarised) on 4 vCPUs (Intel Xeon).", "Our DFT code, r²SCAN+rVV10 relaxation (7 atoms, 48 k-points, 8 steps): 23 s on 4 vCPUs (Intel Xeon).", "Our DFT code, r²SCAN+rVV10 relaxation (7 atoms, 200 k-points, 3 steps): 10 s on 16 vCPUs (Intel Xeon).", "Our DFT code, r²SCAN+rVV10 single point with band energies (7 atoms, 48 k-points, bands at 93 k-points): 8 s on 16 vCPUs (Intel Xeon).", "Our DFT code, r²SCAN+rVV10 single point with band energies (7 atoms, 48 k-points, bands at 25 k-points): 11 s on 4 vCPUs (Intel Xeon).", "Our DFT code, r²SCAN+rVV10+SOC single point with band energies (7 atoms, 30 k-points, bands at 11 k-points): 5 s on 16 vCPUs (Intel Xeon).", "Together these used 11 vCPU-minutes."]}}